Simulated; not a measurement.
{"formula": "Sr2Pb2EuCu3O8", "space_group": "P4/mmm", "property": "orbital make-up of the electronic states", "method": {"name": "r²SCAN+U (U = 3 eV on Cu), with Löwdin's projections of the states", "program": "our DFT code", "known_error": "In our tests on eleven compounds of Cr to Ni, VASP's U, which acts on other orbitals than our DFT code's, gave the d states 1 to 9 points more of the valence edge, in one made the lowest empty state another band's, and moved the d states' centre up by up to 0.4 eV and the anion's p down by up to 0.6 in the five where those were compared, while another choice of orbitals often changes a share by 10 to 60% of itself."}, "notes": ["Our DFT code projects the states on free atoms' orbitals, made orthogonal by Löwdin's method, and our own script averages over energy, so counts and shares are approximate.", "A shell's centre is the mean energy of the middle 80% of its filled states, over all its element's atoms, and its marks are the means around their 10% and 90% points. Its count includes its share of the bonds, so a formally empty shell has one too.", "What a shell has below the lowest energy that is counted, as in the 2s bands of N, O and F, is left out, so its count can be short.", "Energies are from the valence-band top, and states are counted down to −12 eV, or −17 for Pb 6s. A shell may have gaps between its marks, so its centre is a mean and needn't be a level. Weight in a distant band can pull a mark far out, and the centre too.", "The U lowers the filled states of the shell that it acts on and raises the empty ones, so these figures depend on its size.", "The shares of the highest filled and the lowest empty state are means over any states that are degenerate with them. Those within 0.3 eV can differ, since a flatter band nearby can outweigh that state.", "The rest of the states lies in shells that aren't named, such as most elements' outer s, or in no orbital, as between the atoms. Most metals' empty p shells aren't projected on, so their neighbours' counts and shares take in part of that weight.", "The empty d shell of Sr is projected on for the shares, and not for the counts.", "The d shells of Sr and Eu are wide enough to take in part of the neighbours' states, so their weight in the filled states can be too high.", "These states are calculated without spin–orbit coupling, which would split Eu 4f and Pb 6p.", "The remaining notes are on the crystal's structure and ground state.", "r²SCAN puts Eu's filled 4f levels too high, which narrows the gap of a compound of divalent Eu or closes it, and its volume can be 5% too small. It also binds trivalent Eu too weakly, by about 0.6 eV for each Eu atom beyond its usual error, in our test against measurement.", "Beside the open 4f shell of trivalent Ce, Eu or Yb, the gap in r²SCAN+U usually opens at the 4f levels, and was 4 to 8 times too narrow in our tests on five oxides.", "r²SCAN+U can choose the wrong magnetic order, or give one to a crystal that really has none.", "Where Cu is beyond divalent, the gap and the moments can be false: r²SCAN with a U gave both to LaCuO₃, whose films are paramagnetic metals (Wang et al., arXiv:2504.07369, 2025)."], "caution": "The crystal's structure or ground state is in some doubt; see the notes after the results.", "structure": {"cell": {"a": 3.822, "c": 15.867}, "sites": [["Sr", "2g", 0, 0, 0.2209], ["Pb", "2h", 0.5, 0.5, 0.3868], ["Eu", "1a", 0, 0, 0], ["Cu", "1b", 0, 0, 0.5], ["Cu", "2h", 0.5, 0.5, 0.1073], ["O", "2g", 0, 0, 0.3828], ["O", "2h", 0.5, 0.5, 0.2515], ["O", "4i", 0, 0.5, 0.0948]], "relaxed_in": "r²SCAN+U (U = 3 eV on Cu)", "starting_structure": "a calculated one from the Materials Project"}, "values": {"filled_shells": {"Pb 6s": {"electrons_per_atom": 1.8, "centre_eV": -6.65, "lower_mark_eV": -8.3, "upper_mark_eV": -1.1}, "Pb 6p": {"electrons_per_atom": 1.2, "centre_eV": -3.23, "lower_mark_eV": -5.6, "upper_mark_eV": -1.0}, "Eu 5d": {"electrons_per_atom": 1.2, "centre_eV": -3.75, "lower_mark_eV": -6.0, "upper_mark_eV": -1.8}, "Eu 4f": {"electrons_per_atom": 6.3, "centre_eV": -1.4, "lower_mark_eV": -2.1, "upper_mark_eV": -0.7}, "Cu 3d": {"electrons_per_atom": 9.3, "centre_eV": -3.58, "lower_mark_eV": -5.6, "upper_mark_eV": -1.4}, "O 2p": {"electrons_per_atom": 5.1, "centre_eV": -2.86, "lower_mark_eV": -5.5, "upper_mark_eV": -1.1}}, "shares_within_0.3_eV_of_the_valence_band_top_percent": {"O 2p": 62, "Pb 6s": 18, "Cu 3d": 9, "Pb 6p": 7, "Eu 4f": 2, "the rest": 2}, "shares_within_0.3_eV_of_the_conduction_band_bottom_percent": {"Eu 4f": 79, "O 2p": 17, "Cu 3d": 1, "Sr 4d": 1, "the rest": 2}, "shares_of_the_highest_filled_state_percent": {"O 2p": 63, "Pb 6s": 23, "Cu 3d": 6, "Pb 6p": 5, "Sr 4d": 1, "the rest": 1}, "shares_of_the_lowest_empty_state_percent": {"Eu 4f": 85, "O 2p": 12, "Cu 3d": 1, "the rest": 2}}, "ground_state": {"method": "r²SCAN+U", "program": "our DFT code", "energy_above_hull_meV_per_atom": 6, "magnetic_order": "antiferromagnetic"}, "notes_on_the_results": {"notes": ["The remaining notes are on the crystal's structure and ground state.", "Its Eu has a moment of about 6 μB, which marks it as trivalent, or nearly so. The real trivalent ion has no moment in its ground state, since its orbital moment, which is left out here, cancels its spin. r²SCAN+U also puts its one empty majority-spin 4f level at or just above the Fermi level, which closes any real gap or makes it far too narrow.", "The electrons with a U may settle in several states, and this is the lowest that a search found in this cell.", "The ground state's band edges weren't searched for again with spin–orbit coupling, so its gap with that may be too wide."]}, "run_times": {"this_property": ["Our DFT code, r²SCAN+U single point with density of states, 2 runs (32 atoms, 108 k-points, 400-point k-mesh for the density of states, spin-polarised): 2.6 to 3.0 min each on 16 vCPUs (AMD EPYC).", "Of these, the runs added for the analysis of the shells (methods run: r²SCAN+U) used 42 vCPU-minutes.", "Of these, the runs added for the analysis of the band edges (methods run: r²SCAN+U) used 47 vCPU-minutes.", "A calculation may also rest on runs that weren't added for it."]}}